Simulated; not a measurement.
{"material": "amorphous SiO₂/largely crystalline HfO₂ with an oxide layer of 50% Mo and 50% Y", "family": "dipole layers between amorphous silica and largely crystalline hafnia", "design": {"dopant": "Y", "codopant": "Mo", "share": 50}, "added_cations_1e14_per_cm2": {"Mo": 3.63, "Y": 3.63}, "method": "Learned potentials made this structure. NEP89 quenched the two films, and PET-MAD relaxed them, and then, with every mass set to 25 u, melted the middle of the stack at 5000 K, held it at 3200 K for 4.5 ps, cooled it to 1400 K in 9 ps and then to 100 K, and relaxed it. r²SCAN at 500 eV (PAW, Γ point, dipole correction) then relaxed it for up to 12 steps, towards 0.12 eV/Å. Atoms tagged 0 stayed where the potentials put them, and those tagged 2 moved as one body. The undoped stacks' and crystalline oxides' values were calculated beforehand in the DFT code, with the same PAW files. A threshold shift is the vacuum step of a blank, which is the same stack with a layer of HfO₂, less this stack's.", "check_against_measurements": "This method missed its check: for six elements, differences between mean shifts were 0.32 V off, where 0.25 was allowed and predicting no change gives 0.44. That supports a large change's direction, and not its size. The other quantities are unchecked. No measured shift was compared for Mo. Measured with Y alone, in other stacks: −0.14 V for 0.1 nm of its oxide, and −0.22 V for 0.7 nm (Zheng et al., IEEE Transactions on Electron Devices, 2022).", "limits": "There is no silicon channel, gate metal or fixed charge, and the layer was put at the interface by hand. The potentials have no explicit long-range electrostatics. PET-MAD's energies favour large dipoles more than r²SCAN's do, so it probably exaggerates differences between layers. The slab's free faces can set its gap. The melt's height is fixed by an assumed volume for each oxide, which the added thickness mostly repeats.", "note": "This is one small glass. Its step scatters from glass to glass by 0.6 to 1.2 V, depending on the layer, so only the mean of many is a prediction. A state's shares are as the DFT code divides it among the atoms, and another division would give other shares.", "zero_of_the_shifts": "The blank only adds HfO₂ to HfO₂, which should shift nothing, yet its vacuum step lies 0.26 ± 0.05 V from that of the stack with no layer, for an unknown cause. So the zero of these shifts is unsure by about that much, and those from the blank were mostly more negative than the measured ones. This layer's mean shift is negative from the blank and positive from the stack with no layer, so the calculation doesn't show which way it moves a threshold.", "threshold_shift_of_all_cells_V": {"mean": -0.226, "standard_error": 0.074, "cells": 128, "mean_from_the_stack_with_no_layer": 0.039}, "r2SCAN": {"vacuum_step_hafnia_less_silica_eV": -1.493, "slab_gap_eV": 2.093, "highest_filled_state_shares": {"Si": 0.0, "O": 0.95, "Hf": 0.05, "Mo": 0.0, "Y": 0.0}, "lowest_empty_state_shares": {"Si": 0.0, "O": 0.34, "Hf": 0.04, "Mo": 0.61, "Y": 0.01}, "threshold_shift_V": -0.035, "largest_force_left_eV_per_angstrom": 0.613, "dopants": {"Mo": {"effective_coordination_number": 4.92, "oxygen_bond_angstrom": 1.858, "share_of_its_oxygens_on_Si": 0.1, "share_of_its_oxygens_on_Hf": 0.62}, "Y": {"effective_coordination_number": 5.32, "oxygen_bond_angstrom": 2.263, "share_of_its_oxygens_on_Si": 0.1, "share_of_its_oxygens_on_Hf": 0.6}}, "Si_O_Si_bridges": 46, "oxygens_on_one_Si": 4, "O_O_bonds": 0}, "structure_from_the_learned_potentials": {"cell_angstrom": [10.5, 10.5, 30.0], "elements": "Si O O O O O O O O O Si O Si O O Si Si Si O O O O Si O O O O O Si O O Si O O O Si Si O O O O O O O O Si O Si O O Si Si Si O Si Si Si Si O O Si O O Si O O O Si O O Si O O O Hf Hf Hf O O Hf Hf O O O O Hf O O O Hf O O Hf O O O Hf O O Hf Hf Hf O Hf O O O O Hf O Hf O O O Hf Hf O O O O Hf O Hf O Hf O O O O Hf O O O O O O O Hf O O O O Hf Hf O O O O O O O O O Mo Y Mo O Mo O Y Y O O O Mo Y O O O O", "tags": "10111111100010110000100100100100111111000100100010111111100011001100011121121111111122221112121212122121122122222111212221212212122211211121122211111111111111111111111111", "positions_angstrom": [[6.848, 4.332, 11.631], [1.604, 3.578, 8.568], [9.011, 1.68, 9.47], [0.333, 2.944, 10.801], [8.071, 5.382, 11.761], [8.15, 9.688, 9.767], [6.975, 0.218, 11.881], [6.054, 4.613, 10.191], [5.566, 9.178, 10.356], [5.848, 6.997, 8.93], [1.526, 3.075, 7.035], [8.261, 9.441, 5.303], [7.939, 1.377, 12.492], [1.726, 1.472, 6.969], [9.903, 7.182, 11.984], [0.741, 8.038, 11.684], [8.939, 3.014, 5.95], [4.393, 4.19, 6.977], [9.164, 0.213, 7.426], [5.529, 4.785, 5.918], [4.356, 0.922, 10.581], [5.599, 0.946, 6.132], [9.341, 0.075, 5.809], [0.914, 9.469, 12.41], [7.541, 5.536, 7.488], [2.897, 3.779, 6.371], [2.355, 1.089, 12.48], [0.413, 10.182, 5.547], [8.28, 0.438, 8.747], [2.05, 7.213, 12.168], [4.138, 5.215, 8.209], [7.196, 8.347, 5.936], [1.604, 5.208, 10.656], [7.478, 8.053, 11.706], [0.778, 0.464, 9.919], [10.186, 1.497, 10.556], [1.426, 9.552, 9.412], [5.828, 4.748, 12.803], [1.435, 9.415, 7.787], [3.192, 10.084, 5.899], [8.231, 4.339, 5.246], [9.468, 1.074, 11.939], [5.116, 2.912, 7.672], [6.744, 0.899, 8.462], [8.458, 6.793, 9.633], [7.1, 5.345, 5.928], [7.702, 2.66, 6.973], [7.386, 6.855, 8.432], [2.923, 9.38, 9.995], [7.171, 6.848, 5.248], [1.597, 3.686, 10.155], [5.014, 5.711, 9.512], [3.535, 1.837, 11.618], [7.419, 2.826, 11.895], [4.368, 10.04, 9.74], [8.492, 6.853, 11.263], [7.041, 9.416, 10.95], [1.708, 10.411, 6.531], [7.702, 8.119, 7.465], [9.097, 1.572, 5.158], [4.474, 4.059, 13.355], [3.198, 4.929, 12.809], [4.488, 10.1, 8.128], [6.295, 1.896, 7.27], [0.634, 8.321, 10.08], [2.946, 3.0, 10.68], [5.653, 8.899, 5.953], [4.717, 10.113, 6.519], [10.487, 3.394, 6.46], [4.465, 2.546, 12.721], [2.749, 5.887, 11.589], [4.017, 6.248, 10.652], [4.74, 5.998, 24.842], [1.18, 9.643, 21.168], [5.233, 9.503, 19.446], [6.178, 9.501, 23.315], [0.05, 2.35, 19.515], [4.48, 4.015, 14.925], [5.325, 6.847, 16.607], [7.871, 0.766, 20.703], [2.681, 7.575, 20.78], [8.849, 4.805, 18.583], [6.412, 2.492, 21.123], [6.528, 6.012, 21.174], [2.298, 6.0, 24.791], [0.928, 2.5, 23.31], [9.99, 9.5, 24.842], [5.064, 0.751, 23.024], [3.734, 9.376, 20.843], [1.318, 4.398, 17.059], [6.422, 9.462, 21.181], [10.313, 7.75, 23.027], [0.266, 8.158, 16.376], [5.065, 7.749, 23.029], [8.932, 9.45, 20.918], [10.314, 4.251, 23.026], [10.462, 9.488, 19.507], [2.298, 2.5, 24.783], [8.995, 5.965, 20.825], [8.844, 4.248, 24.419], [6.181, 2.5, 23.32], [7.648, 4.376, 20.646], [9.99, 5.999, 24.842], [10.465, 6.145, 19.441], [0.291, 9.724, 17.468], [5.064, 4.249, 23.028], [2.34, 0.748, 22.828], [3.013, 5.713, 17.197], [0.929, 6.001, 23.316], [2.298, 9.504, 24.789], [3.592, 4.247, 24.416], [7.549, 2.502, 24.798], [7.592, 4.245, 22.835], [3.968, 3.889, 19.099], [7.759, 7.728, 20.716], [2.691, 4.289, 20.742], [7.592, 0.755, 22.835], [1.281, 2.494, 21.158], [7.591, 7.75, 22.834], [4.739, 9.499, 24.839], [3.592, 0.748, 24.414], [3.853, 2.463, 20.976], [6.178, 5.998, 23.318], [3.706, 5.917, 20.994], [3.593, 7.748, 24.417], [7.549, 9.503, 24.789], [6.482, 0.704, 19.267], [2.342, 4.251, 22.829], [8.938, 2.717, 20.693], [8.843, 7.749, 24.418], [9.992, 2.498, 24.839], [10.313, 0.749, 23.024], [4.023, 0.756, 19.248], [0.256, 6.284, 17.265], [4.739, 2.497, 24.842], [1.477, 0.846, 19.114], [2.611, 2.993, 16.74], [2.642, 0.693, 20.784], [7.549, 6.001, 24.791], [8.145, 2.248, 16.635], [1.174, 5.969, 21.166], [2.341, 7.749, 22.833], [0.929, 9.5, 23.314], [8.844, 0.749, 24.418], [5.036, 2.173, 17.599], [7.992, 1.131, 14.07], [9.189, 7.765, 19.009], [2.658, 0.083, 15.029], [8.72, 8.451, 16.175], [9.995, 4.331, 15.685], [1.249, 7.779, 19.335], [2.384, 8.001, 16.188], [3.931, 7.561, 19.025], [8.737, 3.872, 16.842], [3.095, 0.929, 17.19], [5.161, 2.482, 19.464], [0.322, 1.398, 14.49], [1.377, 0.176, 13.828], [7.317, 4.942, 16.465], [7.619, 7.087, 17.349], [9.107, 0.31, 15.615], [4.36, 9.368, 17.386], [10.426, 2.929, 17.618], [9.356, 0.731, 19.246], [3.784, 7.536, 17.218], [4.798, 4.316, 16.916], [6.61, 8.036, 19.015], [1.226, 4.386, 19.153], [6.465, 3.772, 19.02], [0.241, 9.378, 14.768]]}, "structure_after_r2SCAN": {"cell_angstrom": [10.5, 10.5, 30.0], "elements": "Si O O O O O O O O O Si O Si O O Si Si Si O O O O Si O O O O O Si O O Si O O O Si Si O O O O O O O O Si O Si O O Si Si Si O Si Si Si Si O O Si O O Si O O O Si O O Si O O O Hf Hf Hf O O Hf Hf O O O O Hf O O O Hf O O Hf O O O Hf O O Hf Hf Hf O Hf O O O O Hf O Hf O O O Hf Hf O O O O Hf O Hf O Hf O O O O Hf O O O O O O O Hf O O O O Hf Hf O O O O O O O O O Mo Y Mo O Mo O Y Y O O O Mo Y O O O O", "tags": "10111111100010110000100100100100111111000100100010111111100011001100011121121111111122221112121212122121122122222111212221212212122211211121122211111111111111111111111111", "positions_angstrom": [[6.795, 4.341, 11.596], [1.604, 3.578, 8.568], [9.002, 1.678, 9.484], [0.328, 2.984, 10.77], [7.974, 5.424, 11.792], [8.156, 9.695, 9.774], [7.048, 0.242, 11.923], [5.995, 4.639, 10.185], [5.568, 9.247, 10.386], [5.848, 6.997, 8.93], [1.526, 3.075, 7.035], [8.261, 9.441, 5.303], [7.945, 1.499, 12.44], [1.726, 1.472, 6.969], [9.876, 7.152, 11.981], [0.695, 8.043, 11.698], [8.939, 3.014, 5.95], [4.393, 4.19, 6.977], [9.164, 0.213, 7.426], [5.529, 4.785, 5.918], [4.274, 0.944, 10.595], [5.599, 0.946, 6.132], [9.341, 0.075, 5.809], [0.773, 9.423, 12.527], [7.541, 5.536, 7.488], [2.897, 3.779, 6.371], [2.101, 1.185, 12.288], [0.413, 10.182, 5.547], [8.28, 0.438, 8.747], [2.023, 7.244, 12.166], [4.138, 5.215, 8.209], [7.196, 8.347, 5.936], [1.59, 5.254, 10.65], [7.461, 8.08, 11.711], [0.768, 0.475, 9.897], [10.202, 1.525, 10.541], [1.418, 9.559, 9.407], [5.797, 4.627, 12.826], [1.435, 9.415, 7.787], [3.192, 10.084, 5.899], [8.231, 4.339, 5.246], [9.521, 1.128, 11.969], [5.116, 2.912, 7.672], [6.744, 0.899, 8.462], [8.444, 6.79, 9.645], [7.1, 5.345, 5.928], [7.702, 2.66, 6.973], [7.386, 6.855, 8.432], [2.911, 9.376, 9.996], [7.171, 6.848, 5.248], [1.591, 3.737, 10.141], [4.983, 5.74, 9.505], [3.408, 1.865, 11.594], [7.419, 2.85, 11.678], [4.35, 10.061, 9.744], [8.449, 6.865, 11.273], [7.054, 9.457, 10.966], [1.708, 10.411, 6.531], [7.702, 8.119, 7.465], [9.097, 1.572, 5.158], [4.402, 4.024, 13.379], [3.192, 4.976, 12.812], [4.488, 10.1, 8.128], [6.295, 1.896, 7.27], [0.606, 8.356, 10.103], [2.966, 3.097, 10.662], [5.653, 8.899, 5.953], [4.717, 10.113, 6.519], [10.487, 3.394, 6.46], [4.282, 2.498, 12.787], [2.737, 5.923, 11.588], [3.992, 6.292, 10.642], [3.689, 6.4, 24.655], [0.119, 9.98, 21.009], [4.104, 9.946, 19.255], [5.128, 9.904, 23.129], [-1.1, 2.802, 19.327], [4.361, 4.004, 14.956], [4.328, 7.236, 16.341], [6.799, 1.14, 20.542], [1.572, 8.038, 20.577], [8.099, 4.643, 18.599], [5.343, 2.919, 20.965], [5.495, 6.414, 21.006], [1.248, 6.402, 24.604], [-0.122, 2.903, 23.124], [8.94, 9.902, 24.655], [4.013, 1.153, 22.838], [2.647, 9.86, 20.664], [0.446, 4.743, 16.866], [5.347, 9.854, 20.993], [9.262, 8.153, 22.841], [-0.783, 8.534, 16.099], [4.014, 8.152, 22.842], [7.86, 9.831, 20.708], [9.264, 4.653, 22.839], [9.353, 9.934, 19.325], [1.248, 2.903, 24.597], [7.94, 6.348, 20.557], [7.794, 4.651, 24.232], [5.131, 2.902, 23.134], [6.653, 4.762, 20.516], [8.94, 6.402, 24.655], [9.448, 6.546, 19.198], [-0.988, 10.078, 17.26], [4.013, 4.651, 22.841], [1.289, 1.15, 22.642], [2.092, 6.182, 17.068], [-0.121, 6.403, 23.129], [1.248, 9.906, 24.602], [2.541, 4.65, 24.23], [6.498, 2.905, 24.611], [6.541, 4.648, 22.648], [2.875, 4.201, 18.906], [6.656, 8.109, 20.474], [1.643, 4.704, 20.542], [6.541, 1.158, 22.648], [0.212, 2.951, 20.942], [6.54, 8.152, 22.647], [3.688, 9.902, 24.653], [2.542, 1.151, 24.227], [2.838, 2.801, 20.827], [5.128, 6.401, 23.131], [2.619, 6.367, 20.725], [2.542, 8.151, 24.231], [6.498, 9.906, 24.602], [5.28, 1.17, 19.222], [1.291, 4.654, 22.643], [7.875, 3.025, 20.675], [7.793, 8.152, 24.231], [8.942, 2.901, 24.652], [9.262, 1.152, 22.837], [2.822, 1.254, 18.885], [-0.667, 6.63, 17.1], [3.689, 2.9, 24.656], [0.141, 1.163, 19.099], [1.883, 3.537, 16.399], [1.515, 1.119, 20.551], [6.498, 6.403, 24.604], [7.156, 2.792, 16.38], [0.116, 6.362, 20.944], [1.291, 8.152, 22.647], [-0.122, 9.902, 23.127], [7.794, 1.152, 24.232], [4.33, 2.699, 17.477], [7.9, 1.579, 14.021], [8.041, 8.089, 18.748], [2.348, 0.227, 14.767], [7.852, 8.456, 15.632], [9.14, 4.687, 15.54], [0.111, 8.226, 19.156], [1.437, 8.432, 15.982], [2.767, 8.138, 18.81], [7.852, 4.321, 16.713], [2.763, 1.537, 16.639], [4.151, 2.907, 19.384], [0.318, 1.914, 14.428], [1.01, 0.446, 13.686], [6.528, 5.553, 16.609], [6.469, 7.742, 16.994], [9.044, 1.315, 15.734], [3.564, 9.782, 17.139], [9.643, 3.044, 17.254], [8.151, 1.177, 19.01], [2.804, 7.985, 16.989], [3.957, 4.835, 16.872], [5.499, 8.524, 18.82], [0.234, 4.751, 18.916], [5.342, 4.355, 18.986], [-0.378, 10.012, 14.719]]}, "run_times": ["melt and quench of 2 cells with the learned potential PET-MAD, 64 runs (170 atoms): 2,051 to 5,493 s each on 4 vCPUs (AMD EPYC, Intel Xeon).", "r²SCAN relaxation, 128 runs (170 atoms): 131 to 1,350 s each on 16 vCPUs (AMD EPYC, Intel Xeon).", "HSE06 single point, 4 runs (170 atoms): 487 to 845 s each on 16 vCPUs (AMD EPYC, Intel Xeon)."]}